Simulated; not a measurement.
{"formula": "CdS", "space_group": "Fm-3m", "property": "phonon spectrum", "method": {"name": "harmonic phonons by finite displacements in r²SCAN", "program": "The DFT code for the forces and phonopy 4.13 for the interpolation, with our own scripts for the force constants and sums", "known_error": "In our tests of r²SCAN on insulators without moments, the highest optical frequency at Γ, without any longitudinal shift, was typically 1.3% from the measured one (91 crystals) and the entropy at 298 K 1.2% (62), with nine in ten within about 6 and 4%, but one soft polar mode was 30% too low."}, "notes": ["The force constants are from frozen waves at 16 distinct wavevectors, on a superlattice that is at least 23 Å across.", "The LO–TO splitting is from Born charges and ε∞ found by perturbation theory with r²SCAN.", "The optical frequencies at Γ are without the shift of the longitudinal modes.", "The sums over the modes are given whether or not the crystal survives to each temperature, and leave out anharmonicity and thermal expansion.", "An instability between the calculated wavevectors could be missed, as could a weak one to a uniform strain.", "The Debye temperature is that of a Debye spectrum with the same mean frequency, and can lie far from the usual one, which rests on the sound waves.", "The dispersion's lines are in the reciprocal axes of the conventional cell, and run from Γ up to the wave that doubles the primitive cell. A point with * is interpolated, which is least sure for the lowest branches, and can make a real mode imaginary. At ζ = 0 the longitudinal modes have their shift for that direction.", "The remaining notes are on the crystal's structure and ground state.", "A real form can lie above another if it is made at high pressure or temperature. DFT can also misrank two forms, as r²SCAN puts rutile above anatase, and hcp Co above bcc."], "caution": "The crystal's structure or ground state is in some doubt; see the notes after the results.", "structure": {"cell": {"a": 5.453}, "sites": [["Cd", "4a", 0, 0, 0], ["S", "4b", 0.5, 0.5, 0.5]], "relaxed_in": "r²SCAN", "starting_structure": "a calculated one from the Materials Project"}, "values": {"has_imaginary_modes": false, "highest_frequency_cm-1": 278, "optical_frequencies_at_gamma_cm-1": [139, 139, 139], "highest_longitudinal_frequency_at_gamma_cm-1": 268, "frequencies_at_zone_boundary_cm-1": {"X": [58, 58, 86, 201, 201, 259], "L": [69, 69, 88, 88, 156, 278]}, "dispersion_cm-1": {"(ζ, 0, 0)": {"ζ = 0": [0, 0, 0, 139, 139, 268], "ζ = 1/4*": [34, 34, 70, 151, 151, 260], "ζ = 1/2*": [49, 49, 109, 177, 177, 252], "ζ = 3/4*": [57, 57, 103, 194, 194, 252], "ζ = 1": [58, 58, 86, 201, 201, 259]}, "(ζ, ζ, 0)": {"ζ = 0": [0, 0, 0, 139, 139, 268], "ζ = 1/4*": [47, 52, 91, 118, 164, 267], "ζ = 1/2*": [68, 85, 88, 129, 214, 261], "ζ = 3/4*": [73, 82, 101, 168, 239, 246], "ζ = 1": [58, 58, 86, 201, 201, 259]}, "(ζ, ζ, ζ)": {"ζ = 0": [0, 0, 0, 139, 139, 268], "ζ = 1/8*": [33, 33, 61, 136, 136, 270], "ζ = 1/4*": [59, 59, 111, 124, 124, 274], "ζ = 3/8*": [75, 75, 98, 98, 144, 277], "ζ = 1/2": [69, 69, 88, 88, 156, 278]}}, "density_of_states": {"bin_width_cm-1": 20, "percent_of_modes": [0, 1, 5, 18, 15, 10, 10, 6, 6, 6, 5, 3, 7, 9]}, "mean_frequency_cm-1": 142, "mean_frequency_by_element_cm-1": {"Cd": 93, "S": 191}, "debye_temperature_of_the_mean_frequency_K": 272, "widest_gap_cm-1": 0, "zero_point_energy_meV_per_atom": 26.4, "vibrational_free_energy_meV_per_atom": {"50 K": 26, "100 K": 20, "200 K": -3, "298 K": -37, "600 K": -186, "1000 K": -443}, "vibrational_entropy_J_per_K_mol_atoms": {"50 K": 5.2, "100 K": 14.7, "200 K": 28.9, "298 K": 38.2, "600 K": 55.2, "1000 K": 67.8}, "isochoric_heat_capacity_J_per_K_mol_atoms": {"50 K": 9.7, "100 K": 17.6, "200 K": 22.5, "298 K": 23.8, "600 K": 24.6, "1000 K": 24.8}, "isochoric_specific_heat_at_298_K_J_per_g_K": 0.329, "mean_on_site_force_constant_N_per_m": {"Cd": 65, "S": 76}, "rms_displacement_along_one_axis_at_298_K_Å": {"Cd": 0.104, "S": 0.107}, "rms_displacement_along_one_axis_at_0_K_Å": {"Cd": 0.043, "S": 0.057}}, "measured": ["Measured on CdS (hexagonal, P63mc): Debye temperature 215 K.", "Measured on CdS (P63mc): Debye temperature 215 K (from elastic constants, low-temperature limit, T = 0).", "Measured on CdS (P63mc): Debye temperature 216 K (calorimetric, low-temperature limit, T = 0; Mn impurity present).", "Measured on CdS (P63mc): heat capacity 48.7 J/(mol K) (298 K).", "Measured on CdS (P63mc): heat capacity 47.6 J/(mol K), or 23.8 J/(K·mol of atoms) (300 K).", "Measured on CdS (P63mc): heat capacity 47.38 J/(mol K) (300 K, handbook value).", "Measured on CdS (F-43m): highest zone-centre phonon 246 cm⁻¹ (film, 4.1 nm, 100 K, in situ resonant Raman).", "Measured on CdS (wurtzite, P63mc): standard entropy 35.5 J/(K·mol of atoms) (298 K).", "Measured on CdS (wurtzite, P63mc): standard entropy 71 J/(mol K) (298 K).", "Measured on CdS (wurtzite, P63mc): standard entropy 71 J/(mol K), or 35.5 J/(K·mol of atoms) (298 K).", "Measured on CdS (phase not stated): zone-centre LO phonon 305 cm⁻¹ (single crystal, 80 K, A1 and E1 not separated, Raman scattering).", "Measured on CdS (phase not stated): zone-centre LO phonon 304 cm⁻¹ (1.6 K, photoluminescence phonon replicas).", "Measured on CdS (P63mc): zone-centre LO phonon 38.2 meV."], "ground_state": {"method": "r²SCAN", "program": "dft", "energy_above_hull_meV_per_atom": 80, "magnetic_order": "none"}, "notes_on_the_results": {"notes": ["The zone's boundary is listed only where a wave doubles the cell. The softest mode there has 92% of its kinetic energy on Cd, and moves the atoms mostly across the wavevector. Cd moves furthest.", "The spectrum has no gap wider than 6 cm⁻¹.", "The remaining notes are on the crystal's structure and ground state.", "The crystal lies 80 meV per atom above another structure of this formula, a measured one (COD 1011054) in space group P6_3mc.", "At its size, the gap in r²SCAN is typically 20 to 40% too narrow, by our tests, and can be under half the real one."]}, "run_times": {"this_property": ["r²SCAN single point, 6 runs: from 5 s (2 atoms, 12×12×12 k-mesh) to 27 s (4 atoms, 864 k-points) on 4 vCPUs (AMD EPYC), summing to 96 s.", "r²SCAN single point, 22 runs: from 9 s (6 atoms, 576 k-points) to 33 s (12 atoms, 288 k-points) on 16 vCPUs (AMD EPYC), summing to 7.4 min.", "r²SCAN DFPT permittivity and Born charges with their ground state (2 atoms, 7×7×7 k-mesh, further k-points of its own for the field's response): 9 s on 4 vCPUs (AMD EPYC).", "phonopy, phonon spectrum and thermal properties from given force constants (2 atoms): 2 s on 4 vCPUs (AMD EPYC).", "phonopy, phonon density of states from given force constants (2 atoms): 6 s on 4 vCPUs (AMD EPYC).", "phonopy, phonon dispersion from given force constants (2 atoms): 2 s on 4 vCPUs (AMD EPYC).", "Together these used 2.1 vCPU-hours."]}}